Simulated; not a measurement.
{"formula": "Sr2Ag6ZnIn", "space_group": "C2/m", "property": "Bader charges", "method": {"name": "r²SCAN, with Bader's analysis of the density", "program": "our DFT code", "known_error": "In our tests on over 100 crystals, our DFT code's and VASP's mean charges of an element differed by 0.01 e in the median, and by about 0.3 e at most, in perchlorates, where our DFT code's match a calculation with all the electrons."}, "notes": ["Sites are numbered by element in the order of the structure's list, and are given only where an element's atoms differ by 0.05 e or more.", "A Bader charge is not an oxidation state: in a salt it's usually smaller, and in an alloy it also counts how the atoms share the space.", "Our own script averages the atoms' charges, and gives any maximum of the density on a bond between two like atoms of a non-metal or metalloid to those atoms.", "Electrons between the atoms, as in an electride, count as an atom's unless the density has a maximum there."], "values": {"mean_charges_e": {"Sr": 1.44, "Ag": -0.48, "Zn": 0.06, "In": -0.08}, "charges_of_unlike_sites_e": {"Ag1": -0.4, "Ag2": -0.52}, "mean_basin_volumes_Å3": {"Sr": 21.9, "Ag": 25.9, "Zn": 19.1, "In": 28.0}}, "structure": {"cell": {"a": 12.898, "b": 5.675, "c": 9.108, "beta": 132.32}, "sites": [["Sr", "4i", 0.2459, 0, 0.7024], ["Ag", "4i", 0.2469, 0, 0.0899], ["Ag", "8j", 0.0114, 0.248, 0.7705], ["Zn", "2a", 0, 0, 0], ["In", "2d", 0, 0.5, 0.5]], "relaxed_in": "r²SCAN", "starting_structure": "a calculated one from the Alexandria database"}, "ground_state": {"method": "r²SCAN", "program": "our DFT code", "energy_above_hull_meV_per_atom": 102, "magnetic_order": "none"}, "run_times": {"this_property": ["Our DFT code, r²SCAN single point with Bader charges (10 atoms, 360 k-points): 29 s on 16 vCPUs (Intel Xeon)."]}}